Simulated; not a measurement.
{"formula": "Fe5Pt6Ge", "space_group": "Immm", "property": "orbital make-up of the electronic states", "method": {"name": "r²SCAN, with Löwdin's projections of the states", "program": "our DFT code", "known_error": "In our tests on 61 crystals, our DFT code and VASP agreed within 0.05 eV on a centre and 1 point on a share nine times in ten, but another choice of orbitals often changes a share by 10 to 60% of itself, and typically moves a centre by 0.1 eV, or by 0.3 for an early metal's d and 0.7 for a metal's p."}, "notes": ["Our DFT code projects the states on free atoms' orbitals, made orthogonal by Löwdin's method, and our own script averages over energy, so counts and shares are approximate.", "A shell's centre is the mean energy of the middle 80% of its filled states, over all its element's atoms, and its marks are the means around their 10% and 90% points. Its count includes its share of the bonds, so a formally empty shell has one too.", "Energies are from the Fermi level, and states are counted down to −12 eV, or −17 for Ge 4s and Ge 4p. A shell may have gaps between its marks, so its centre is a mean and needn't be a level. Weight in a distant band can pull a mark far out, and the centre too.", "Densities of states are of both spins, and are converged to about 5%, except beside narrow peaks and in dips. Those at the Fermi level are averaged over about 0.1 eV, so beside a steep edge they take in its tail.", "The rest of the states lies in shells that aren't named, such as most elements' outer s, or in no orbital, as between the atoms. Most metals' empty p shells aren't projected on, so their neighbours' counts and shares take in part of that weight.", "These states are calculated without spin–orbit coupling, which would split Pt 5d.", "The remaining notes are on the crystal's structure and ground state.", "r²SCAN puts the magnetic metals Cr, Fe and Co too low in energy beside many of their compounds, so one that has been made can seem unstable, most of all where that element is among its competing phases.", "r²SCAN can give a metal moments that are too large, or that the real one lacks, and can choose the wrong order."], "values": {"filled_shells": {"Fe 3d": {"electrons_per_atom": 6.5, "centre_eV": -3.37, "lower_mark_eV": -5.6, "upper_mark_eV": -0.8}, "Pt 5d": {"electrons_per_atom": 9.0, "centre_eV": -3.98, "lower_mark_eV": -6.3, "upper_mark_eV": -1.7}, "Ge 4s": {"electrons_per_atom": 1.5, "centre_eV": -9.64, "lower_mark_eV": -11.7, "upper_mark_eV": -2.1}, "Ge 4p": {"electrons_per_atom": 3.0, "centre_eV": -5.12, "lower_mark_eV": -7.9, "upper_mark_eV": -1.2}}, "states_at_the_fermi_level_per_eV_per_atom": 0.56, "mean_states_per_eV_per_atom_in_ranges_from_the_fermi_level": {"−1.5 to 0 eV": 0.67, "−0.3 to 0 eV": 0.62, "0 to 0.3 eV": 0.43, "0 to 1.5 eV": 0.81}, "shares_at_the_fermi_level_percent": {"Fe 3d": 62, "Pt 5d": 20, "Ge 4p": 3, "Ge 4s": 1, "the rest": 14}, "states_at_the_fermi_level_per_eV_per_atom_of_its_element": {"Fe 3d": 0.82, "Pt 5d": 0.22, "Ge 4s": 0.053, "Ge 4p": 0.23}}, "structure": {"cell": {"a": 3.889, "b": 7.432, "c": 11.701}, "sites": [["Fe", "2a", 0, 0, 0], ["Fe", "4i", 0, 0, 0.3164], ["Fe", "4j", 0.5, 0, 0.16], ["Pt", "4h", 0, 0.2408, 0.5], ["Pt", "8l", 0, 0.2565, 0.167], ["Ge", "2d", 0.5, 0, 0.5]], "relaxed_in": "r²SCAN", "starting_structure": "a calculated one from the Alexandria database"}, "ground_state": {"method": "r²SCAN", "program": "our DFT code", "energy_above_hull_meV_per_atom": 36, "magnetic_order": "ferromagnetic"}, "notes_on_the_results": {"notes": ["Within 1.5 eV of the Fermi level the density of states, per eV and atom and averaged over about 0.1 eV, is highest (1.12) at +1.10 eV. Within 1.5 eV of the Fermi level it is lowest (0.40) at +0.20 eV."]}, "run_times": {"this_property": ["Our DFT code, r²SCAN single point with density of states (12 atoms, 10×10×10 k-mesh, 19×19×19 k-mesh for the density of states, spin-polarised): 5.1 min on 16 vCPUs (AMD EPYC)."]}}